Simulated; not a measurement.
{"material": "Pm-3m TiRu(110) on Pm-3m VRh₃(110)", "family": "joints between two conductors", "design": {"substrate": "VRh3", "film": "TiRu", "fit": 1}, "method": "One abrupt interface between two stoichiometric slabs in vacuum, at 0 K, with the film strained to the substrate. Indices are on the axes of each space group's standard setting. Each crystal was relaxed beforehand in r²SCAN+rVV10 in VASP. The learned potential PET-MAD ranked its faces and endings, and with D3 chose the arrangement, and but for magnetic metals and some other magnets set the film's thinning and inner displacements and each slab's far face, which DFT holds as they are. r²SCAN+rVV10 in our DFT code (PAW, 480 eV, dipole correction) relaxed up to 6 Å on each side of the interface, and the same atoms of each slab alone, for up to three pairs of endings. The values are those of the pair with the highest work of separation less the cost of its two cuts, which is the potential's less what the bare slabs gain in DFT.", "check_against_measurements": {"summary": "The works were compared with published values for 30 pairs. The 6 pairs of solid elements, whose values rest on estimated surface energies, were 0.27 J/m² off (root mean square), but the 24 of a metal on a carbide, nitride or boride, mostly measured as liquid drops and then raised by 28% (the median by which the solid metals' calculated surface energies exceed their liquids' measured surface tensions), were 1.3 J/m² too high on average, and their differences hardly beat predicting none (1.15 against 1.26 J/m²). The work functions of 41 faces, nearly all of elements, were 0.31 eV off, and 0.11 eV too low on average. Works between other compounds, and the distance, are unchecked. About a fifth of the library was added after this comparison: most of its magnets, ordered alloys and semimetals, every crystal of over 24 atoms, and those with Pr, Nd or a noble gas.", "properties": {"work of separation": {"bar": "missed, with an error in a change of 1.18 J/m², against a bar of 0.45 and 1.44 for predicting no change", "least_change_taken_as_resolved": "1.45 J/m²"}, "contact potential": {"bar": "missed, with an error in a change of 0.41 eV, against a bar of 0.30 and 0.82 for predicting no change", "least_change_taken_as_resolved": "0.45 eV"}}}, "warnings": ["Nothing tests how far the two crystals would react in time, or whether this interface could be grown. Other faces, endings or oxygen contents can give very different values."], "substrate": {"formula": "VRh3", "space_group": "Pm-3m", "lattice_lengths_A": [3.769, 3.769, 3.769], "face": "(110)", "cells_in_the_ending": 1, "outer_planes_before_relaxing": "Rh₂, VRh at 1.3 Å, Rh₂ at 2.7 Å", "on_the_relaxed_bare_face": "each element's outermost atom lies at a depth of 0.0 Å for Rh and 1.2 Å for V", "bare_work_function_eV": 4.31}, "film": {"formula": "TiRu", "space_group": "Pm-3m", "lattice_lengths_A": [3.064, 3.064, 3.064], "face": "(110)", "cells_in_the_ending": 1, "outer_planes_before_relaxing": "TiRu, TiRu at 2.2 Å", "on_the_relaxed_bare_face": "each element's outermost atom lies at a depth of 0.0 Å for Ti and 0.2 Å for Ru", "note": "The lattice lengths are the unstrained crystal's, and the bare levels the strained film's.", "bare_work_function_eV": 4.6}, "fit": "3 cells of TiRu(110) on 2 of VRh₃(110), with [1-11] along [1-10], in 40.2 Å² and 76 atoms; the film is strained by +0.5% and +0.5% in the plane and −0.2% along its normal", "values": {"work_of_separation_J_per_m2": 4.68, "shortest_distance_across_A": 2.38, "contact_potential_eV": 0.28}, "standard_errors": {}, "definitions": {"work_of_separation_J_per_m2": "The energy to part the interface into two relaxed slabs, with the film still strained.", "shortest_distance_across_A": "The shortest distance between an atom of the substrate and one of the film.", "contact_potential_eV": "The film's work function less the substrate's, on the bare faces that join."}, "search": ["the learned potential PET-MAD, with D3's dispersion, relaxed 30 placings of 3 pairs of endings, and has a work of separation of 5.11 J/m² for this one", "VRh₃ ends, before relaxing and in one cell of its face, in Rh₂, VRh at 1.3 Å, Rh₂ at 2.7 Å", "TiRu ends, before relaxing and in one cell of its face, in TiRu, TiRu at 2.2 Å"], "other_endings": ["in the same DFT with VRh₃ ending in Rh, VRh at 1.3 Å, Rh₂ at 2.7 Å (the cut goes through a plane of Rh₂, and leaves it partly filled, with Rh), which ranks 0.18 J/m² behind: contact potential +0.43 eV and work of separation 4.69 J/m², with a bare work function of 4.17 eV for VRh₃ and Ti–Rh nearest across (its joined cell's furthest atom, of V, moved 1.88 Å; less sure, for a rearranged joined cell and a rearranged bare slab)", "in the same DFT with VRh₃ ending in VRh, Rh₂ at 1.3 Å, VRh at 2.7 Å, which ranks 0.28 J/m² behind: contact potential +0.26 eV and work of separation 4.39 J/m², with a bare work function of 4.33 eV for VRh₃ and Ti–Rh nearest across (its joined cell's furthest atom, of V, moved 0.32 Å)"], "bonding": "shortest distance across 2.38 Å (Ti–Rh, the film's atom first); contacts within 1.17 times their covalent radii and 0.7 Å of both atoms' shortest: Ti–Rh 14.9 per nm² at 2.38–2.85 Å, Ru–Rh 14.9 per nm² at 2.54–2.94 Å", "structure": {"cell_A": [[0.0, 5.331, 0.0], [-7.539, 0.0, 0.0], [0.0, 0.0, 38.4]], "symbols": "V Rh Rh Rh V Rh Rh Rh V Rh Rh Rh V Rh Rh Rh V Rh Rh Rh V Rh Rh Rh V Rh Rh Rh V Rh Rh Rh V Rh Rh Rh V Rh Rh Rh Ti Ru Ti Ru Ti Ru Ti Ru Ti Ru Ti Ru Ti Ru Ti Ru Ti Ru Ti Ru Ti Ru Ti Ru Ti Ru Ti Ru Ti Ru Ti Ru Ti Ru Ti Ru", "substrate_atoms": 40, "positions_from_the_learned_potential_A": [[-3.77, 2.67, 7.04], [-3.77, 5.33, 6.89], [-1.89, 3.98, 8.05], [-1.88, 1.35, 8.05], [-3.77, 0.0, 9.44], [-3.77, 2.66, 9.45], [-1.89, 1.33, 10.77], [-1.89, 4.0, 10.77], [-3.77, 2.67, 12.1], [-3.77, 0.0, 12.1], [-1.88, 4.0, 13.44], [-1.88, 1.33, 13.44], [-3.75, 0.01, 14.8], [-3.77, 2.67, 14.76], [-1.89, 1.32, 16.06], [-1.89, 3.99, 16.07], [-3.8, 2.62, 17.52], [-3.77, 0.03, 17.39], [-1.9, 4.11, 18.68], [-1.87, 1.51, 18.68], [-0.0, 2.67, 7.04], [-0.0, 5.33, 6.89], [-5.65, 3.98, 8.05], [-5.65, 1.35, 8.05], [-0.0, 0.0, 9.44], [-0.0, 2.66, 9.45], [-5.65, 1.33, 10.77], [-5.65, 4.0, 10.77], [0.0, 2.67, 12.1], [0.0, 0.0, 12.1], [-5.65, 4.0, 13.44], [-5.65, 1.33, 13.44], [-0.01, 5.33, 14.81], [-7.54, 2.66, 14.76], [-5.65, 1.36, 16.09], [-5.65, 4.02, 16.06], [-7.48, 2.68, 17.49], [-0.01, 0.0, 17.38], [-5.66, 3.84, 18.67], [-5.67, 1.18, 18.73], [-1.5, 2.2, 31.51], [-4.02, 1.3, 31.35], [-2.76, 0.42, 29.39], [-2.77, 3.08, 29.33], [-1.51, 2.2, 27.19], [-4.02, 1.31, 27.16], [-2.76, 0.43, 25.03], [-2.76, 3.09, 25.05], [-1.51, 2.19, 22.8], [-4.01, 1.31, 22.95], [-2.87, 0.33, 20.63], [-2.77, 3.01, 20.83], [-4.02, 3.97, 31.51], [-6.53, 3.08, 31.35], [-5.28, 2.19, 29.39], [-5.28, 4.86, 29.33], [-4.03, 3.97, 27.19], [-6.54, 3.08, 27.16], [-5.28, 2.19, 25.04], [-5.29, 4.86, 25.06], [-4.01, 3.99, 22.91], [-6.54, 3.09, 22.9], [-5.22, 2.3, 20.79], [-5.3, 4.96, 20.94], [-6.53, 0.42, 31.51], [-1.51, 4.86, 31.35], [-0.25, 3.97, 29.39], [-0.25, 1.31, 29.33], [-6.54, 0.42, 27.19], [-1.51, 4.86, 27.16], [-0.26, 3.97, 25.03], [-0.26, 1.3, 25.04], [-6.56, 0.42, 22.87], [-1.52, 4.86, 22.84], [-0.21, 3.98, 20.49], [-0.21, 1.3, 20.75]], "relaxed_positions_A": [[-3.77, 2.67, 7.04], [-3.77, 5.33, 6.89], [-1.89, 3.98, 8.05], [-1.88, 1.35, 8.05], [-3.77, 0.0, 9.44], [-3.77, 2.66, 9.45], [-1.89, 1.33, 10.77], [-1.89, 4.0, 10.77], [-3.77, 2.67, 12.1], [-3.77, 0.0, 12.1], [-1.88, 4.0, 13.44], [-1.88, 1.33, 13.44], [-3.76, 0.01, 14.83], [-3.76, 2.66, 14.75], [-1.89, 1.31, 16.06], [-1.89, 3.98, 16.08], [-3.78, 2.62, 17.57], [-3.76, 0.03, 17.4], [-1.86, 4.14, 18.72], [-1.85, 1.52, 18.69], [-0.0, 2.67, 7.04], [-0.0, 5.33, 6.89], [-5.65, 3.98, 8.05], [-5.65, 1.35, 8.05], [0.0, 0.0, 9.44], [-0.0, 2.66, 9.45], [-5.65, 1.33, 10.77], [-5.65, 4.0, 10.77], [0.0, 2.67, 12.1], [0.0, 0.0, 12.1], [-5.65, 4.0, 13.44], [-5.65, 1.33, 13.44], [0.0, 5.32, 14.83], [-7.54, 2.66, 14.76], [-5.64, 1.37, 16.09], [-5.64, 4.04, 16.04], [-7.47, 2.68, 17.52], [0.01, 0.02, 17.38], [-5.65, 3.84, 18.68], [-5.66, 1.15, 18.75], [-1.55, 2.19, 31.53], [-4.06, 1.3, 31.37], [-2.81, 0.41, 29.42], [-2.81, 3.08, 29.35], [-1.56, 2.19, 27.21], [-4.07, 1.3, 27.19], [-2.81, 0.42, 25.04], [-2.8, 3.08, 25.07], [-1.56, 2.17, 22.82], [-4.06, 1.31, 22.97], [-2.9, 0.33, 20.64], [-2.84, 2.98, 20.81], [-4.06, 3.97, 31.53], [-6.58, 3.07, 31.37], [-5.32, 2.19, 29.42], [-5.32, 4.85, 29.35], [-4.07, 3.97, 27.21], [-6.58, 3.08, 27.19], [-5.33, 2.19, 25.05], [-5.33, 4.85, 25.08], [-4.06, 3.98, 22.92], [-6.59, 3.08, 22.93], [-5.28, 2.29, 20.8], [-5.35, 4.96, 20.95], [-6.58, 0.41, 31.53], [-1.55, 4.85, 31.37], [-0.3, 3.96, 29.42], [-0.3, 1.3, 29.35], [-6.59, 0.41, 27.21], [-1.56, 4.85, 27.19], [-0.31, 3.96, 25.04], [-0.31, 1.3, 25.07], [-6.6, 0.41, 22.9], [-1.57, 4.84, 22.87], [-0.25, 3.94, 20.56], [-0.26, 1.27, 20.77]], "largest_force_eV_per_A": 0.045}, "run_times": ["structure search with the learned potential PET-MAD and D3 (76 atoms): 144 s on 16 vCPUs (Intel Xeon).", "r²SCAN+rVV10 relaxation of a slab in our DFT code, 7 runs (36 to 76 atoms): 31 to 189 s each on 16 vCPUs (AMD EPYC).", "r²SCAN+rVV10 single point of a slab in our DFT code, 7 runs (36 to 76 atoms): 16 to 179 s each on 16 vCPUs (AMD EPYC, Intel Xeon)."]}